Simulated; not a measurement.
{"formula": "K2Zn(SeO3)2", "space_group": "R-3m", "property": "spin–orbit splittings at the band edges", "method": {"name": "r²SCAN with spin–orbit coupling", "program": "dft", "known_error": "In our tests on 11 semiconductors with no atom heavier than tellurium, r²SCAN's split-off energies were typically 5% under the measured ones (in Carrier and Wei, arXiv:cond-mat/0403409), while its gaps are usually too narrow, and its spin splittings have had only one test against measurement (Sakano et al., arXiv:1205.3005)."}, "notes": ["The bands, and so the gap, were made self-consistent with spin–orbit coupling, with no atom moved.", "The crystal has an inversion, which with time reversal keeps every level twofold, so no band's spins are split.", "Coordinates of k are in the reciprocal axes of the conventional cell.", "The remaining notes are on the crystal's structure and ground state.", "The gap in r²SCAN is typically 20 to 30% too narrow, by our tests."], "structure": {"cell": {"a": 5.527, "c": 18.518}, "sites": [["K", "6c", 0, 0, 0.1942], ["Zn", "3a", 0, 0, 0], ["Se", "6c", 0, 0, 0.3687], ["O", "18h", 0.1611, 0.8389, 0.5925]], "relaxed_in": "r²SCAN", "starting_structure": "a calculated one from the Open Quantum Materials Database"}, "values": {"r²SCAN_gap_without_the_coupling_eV": 4.87, "r²SCAN_gap_with_the_coupling_eV": 4.86, "valence_top_at": "near k = (0.33, 0.33, 0)", "conduction_bottom_at": "Γ", "valence_spin_splitting_meV": 0, "valence_spin_splitting_coefficient_α_eV_Å": 0, "conduction_spin_splitting_meV": 0, "conduction_spin_splitting_coefficient_α_eV_Å": 0}, "ground_state": {"method": "r²SCAN", "program": "dft", "energy_above_hull_meV_per_atom": 0, "magnetic_order": "none"}, "notes_on_the_results": {"notes": ["Without the coupling, neither edge is a threefold level that lies clear of the other bands, so no split-off energy is given."]}, "run_times": {"this_property": ["r²SCAN+SOC single point with band energies (11 atoms, 4×4×4 k-mesh, with a search for the band edges over many further k-points): 6 s on 16 vCPUs (AMD EPYC)."]}}